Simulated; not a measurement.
{"material": "amorphous SiO₂/largely crystalline HfO₂ with an oxide layer of 75% Ge and 25% In", "family": "dipole layers between amorphous silica and largely crystalline hafnia", "design": {"dopant": "In", "codopant": "Ge", "share": 75}, "added_cations_1e14_per_cm2": {"Ge": 5.44, "In": 1.81}, "method": "Learned potentials made this structure. NEP89 quenched the two films, and PET-MAD relaxed them, and then, with every mass set to 25 u, melted the middle of the stack at 5000 K, held it at 3200 K for 4.5 ps, cooled it to 1400 K in 9 ps and then to 100 K, and relaxed it. r²SCAN at 500 eV (PAW, Γ point, dipole correction) then relaxed it for up to 12 steps, towards 0.12 eV/Å. Atoms tagged 0 stayed where the potentials put them, and those tagged 2 moved as one body. The undoped stacks' and crystalline oxides' values were calculated beforehand in the DFT code, with the same PAW files. A threshold shift is the vacuum step of a blank, which is the same stack with a layer of HfO₂, less this stack's.", "check_against_measurements": "This method missed its check: for six elements, differences between mean shifts were 0.32 V off, where 0.25 was allowed and predicting no change gives 0.44. That supports a large change's direction, and not its size. The other quantities are unchecked. No measured shift was compared for Ge. No measured shift was compared for In.", "limits": "There is no silicon channel, gate metal or fixed charge, and the layer was put at the interface by hand. The potentials have no explicit long-range electrostatics. PET-MAD's energies favour large dipoles more than r²SCAN's do, so it probably exaggerates differences between layers. The slab's free faces can set its gap. The melt's height is fixed by an assumed volume for each oxide, which the added thickness mostly repeats.", "note": "This is one small glass. Its step scatters from glass to glass by 0.6 to 1.2 V, depending on the layer, so only the mean of many is a prediction. A state's shares are as the DFT code divides it among the atoms, and another division would give other shares.", "zero_of_the_shifts": "The blank only adds HfO₂ to HfO₂, which should shift nothing, yet its vacuum step lies 0.26 ± 0.05 V from that of the stack with no layer, for an unknown cause. So the zero of these shifts is unsure by about that much, and those from the blank were mostly more negative than the measured ones. This layer's mean shift is negative from the blank and positive from the stack with no layer, so the calculation doesn't show which way it moves a threshold.", "threshold_shift_of_all_cells_V": {"mean": -0.107, "standard_error": 0.071, "cells": 124, "mean_from_the_stack_with_no_layer": 0.168}, "r2SCAN": {"vacuum_step_hafnia_less_silica_eV": -1.084, "slab_gap_eV": 4.021, "highest_filled_state_shares": {"O": 0.96, "Si": 0.0, "Hf": 0.04, "Ge": 0.0, "In": 0.0}, "lowest_empty_state_shares": {"O": 0.56, "Si": 0.02, "Hf": 0.15, "Ge": 0.15, "In": 0.11}, "threshold_shift_V": -0.311, "largest_force_left_eV_per_angstrom": 0.091, "dopants": {"Ge": {"effective_coordination_number": 4.01, "oxygen_bond_angstrom": 1.768, "share_of_its_oxygens_on_Si": 0.15, "share_of_its_oxygens_on_Hf": 0.55}, "In": {"effective_coordination_number": 4.55, "oxygen_bond_angstrom": 2.124, "share_of_its_oxygens_on_Si": 0.18, "share_of_its_oxygens_on_Hf": 0.55}}, "Si_O_Si_bridges": 45, "oxygens_on_one_Si": 6, "O_O_bonds": 0}, "structure_from_the_learned_potentials": {"cell_angstrom": [10.5, 10.5, 29.0], "elements": "O O Si O Si O O O O O Si Si O O O O O O O Si O O Si O O O O O Si O O O O Si O Si O Si O O Si O O O Si O O O Si O Si Si Si Si Si O O O O O O O O O Si Si Si Si O Si O Si O O O Hf O O O O O O O Hf Hf O O O O O Hf Hf O O O O O O Hf Hf O O Hf O Hf O O Hf Hf O Hf Hf O O Hf O Hf O O Hf O O O O O O Hf O Hf O O Hf O O O Hf O Hf Hf O O Hf Hf O O O O O Ge Ge Ge O Ge O O O O In In O O O O Ge Ge O O", "tags": "11101100100001111100010011001010101110101001101101000000001100000111111121221212111222211121221111211111122112211222122221212222112211121122211211111111111111111111111", "positions_angstrom": [[2.016, 3.727, 12.182], [10.32, 4.762, 9.565], [2.182, 0.504, 9.411], [2.556, 7.418, 8.651], [2.449, 3.173, 10.671], [10.466, 0.616, 15.272], [2.048, 0.667, 7.824], [3.734, 3.728, 5.89], [1.461, 9.61, 9.784], [0.396, 8.59, 7.606], [4.088, 7.032, 8.301], [5.14, 9.681, 6.771], [4.251, 5.845, 7.213], [9.171, 1.646, 17.748], [5.196, 0.202, 11.892], [7.862, 4.115, 12.381], [0.206, 7.352, 9.863], [0.639, 5.874, 11.93], [7.866, 5.01, 7.501], [4.957, 4.532, 6.575], [5.914, 10.472, 7.973], [8.188, 0.045, 9.27], [1.022, 4.642, 8.464], [4.654, 8.32, 7.511], [6.126, 1.66, 9.991], [6.345, 8.986, 10.154], [7.579, 8.41, 7.802], [7.849, 2.363, 8.241], [8.296, 2.565, 12.537], [9.134, 9.117, 5.729], [1.998, 5.626, 14.201], [1.551, 3.405, 7.552], [7.102, 4.314, 9.861], [1.189, 8.236, 8.954], [6.982, 8.84, 12.74], [10.197, 6.032, 10.621], [4.629, 8.117, 11.855], [7.139, 3.821, 8.321], [3.339, 5.93, 11.879], [9.204, 5.132, 5.358], [2.012, 5.359, 12.615], [6.347, 9.361, 5.696], [3.873, 10.435, 6.098], [2.282, 4.422, 9.617], [5.823, 9.202, 11.688], [7.524, 7.031, 5.615], [6.086, 5.918, 11.728], [1.628, 1.859, 10.148], [2.306, 0.413, 6.24], [3.759, 0.363, 9.738], [7.704, 5.474, 5.953], [7.001, 9.549, 8.796], [0.225, 5.644, 5.746], [2.143, 3.384, 6.01], [7.676, 8.526, 6.176], [5.615, 3.677, 7.792], [6.231, 4.824, 5.546], [2.024, 1.841, 5.507], [4.763, 6.579, 9.673], [8.453, 1.953, 11.032], [0.423, 7.21, 5.29], [0.58, 5.734, 7.34], [1.295, 9.807, 5.575], [1.266, 4.502, 5.181], [0.193, 8.676, 6.015], [4.677, 6.603, 11.296], [7.406, 5.132, 11.218], [7.708, 1.535, 9.666], [8.633, 6.172, 10.981], [6.397, 1.955, 14.906], [3.941, 2.574, 11.058], [4.764, 1.207, 10.679], [9.213, 6.893, 21.984], [6.636, 8.183, 19.746], [7.464, 9.646, 23.758], [5.716, 8.357, 23.378], [4.062, 0.163, 20.216], [2.218, 4.373, 21.794], [2.496, 1.041, 18.086], [3.967, 1.963, 23.816], [9.08, 6.762, 13.96], [3.646, 3.118, 19.75], [5.894, 4.392, 18.494], [9.22, 3.114, 23.382], [0.465, 0.529, 22.284], [5.721, 4.365, 21.797], [0.469, 1.963, 23.811], [5.558, 1.443, 18.371], [0.266, 3.37, 19.544], [7.612, 0.384, 20.194], [9.214, 8.358, 23.376], [9.494, 1.876, 19.665], [3.961, 9.647, 23.752], [7.465, 7.205, 23.804], [4.83, 1.52, 15.124], [3.298, 7.505, 15.938], [3.884, 5.804, 20.105], [5.959, 8.75, 15.429], [7.465, 5.774, 22.278], [9.235, 5.047, 19.592], [7.439, 9.696, 17.987], [3.877, 4.779, 16.022], [5.592, 2.951, 19.708], [2.014, 5.479, 17.72], [5.849, 10.037, 19.412], [3.962, 7.207, 23.804], [3.965, 4.402, 23.75], [2.251, 4.501, 19.575], [3.963, 0.708, 16.896], [0.461, 9.648, 23.748], [3.964, 5.776, 22.278], [7.275, 7.698, 14.307], [7.449, 5.706, 20.242], [7.469, 1.961, 23.819], [3.966, 0.529, 22.29], [0.467, 4.404, 23.745], [7.957, 3.251, 17.15], [5.719, 9.616, 21.799], [2.216, 6.896, 21.98], [5.72, 3.111, 23.384], [2.218, 1.643, 21.996], [7.908, 3.118, 19.53], [5.715, 6.889, 21.988], [4.621, 9.477, 17.704], [2.213, 9.619, 21.794], [9.218, 4.368, 21.794], [2.218, 3.115, 23.38], [5.718, 1.64, 22.003], [8.798, 10.36, 16.703], [9.323, 7.122, 19.05], [9.216, 1.644, 21.998], [7.467, 0.526, 22.291], [0.645, 5.778, 20.138], [8.839, 4.864, 17.703], [0.684, 6.893, 16.124], [2.214, 8.359, 23.373], [1.561, 2.908, 15.082], [5.718, 6.271, 19.353], [0.464, 5.778, 22.272], [7.47, 4.402, 23.752], [9.209, 9.619, 21.797], [8.622, 8.907, 19.518], [2.178, 10.258, 19.567], [0.466, 7.208, 23.8], [6.116, 6.122, 14.596], [6.438, 3.507, 15.599], [2.117, 8.489, 18.92], [2.082, 0.763, 13.199], [10.231, 7.682, 14.852], [10.44, 2.401, 14.809], [5.209, 4.689, 14.892], [0.828, 8.763, 14.006], [4.835, 8.071, 16.545], [2.74, 10.263, 15.687], [9.962, 9.51, 18.136], [7.354, 1.189, 15.956], [4.632, 3.796, 13.529], [0.735, 7.244, 18.222], [3.127, 2.437, 13.793], [0.389, 0.483, 20.219], [8.848, 8.693, 15.507], [9.233, 3.273, 15.662], [7.084, 1.895, 13.437], [2.479, 5.923, 15.958], [1.465, 10.318, 14.509], [9.765, 2.374, 13.178], [5.55, 6.864, 17.528]]}, "structure_after_r2SCAN": {"cell_angstrom": [10.5, 10.5, 29.0], "elements": "O O Si O Si O O O O O Si Si O O O O O O O Si O O Si O O O O O Si O O O O Si O Si O Si O O Si O O O Si O O O Si O Si Si Si Si Si O O O O O O O O O Si Si Si Si O Si O Si O O O Hf O O O O O O O Hf Hf O O O O O Hf Hf O O O O O O Hf Hf O O Hf O Hf O O Hf Hf O Hf Hf O O Hf O Hf O O Hf O O O O O O Hf O Hf O O Hf O O O Hf O Hf Hf O O Hf Hf O O O O O Ge Ge Ge O Ge O O O O In In O O O O Ge Ge O O", "tags": "11101100100001111100010011001010101110101001101101000000001100000111111121221212111222211121221111211111122112211222122221212222112211121122211211111111111111111111111", "positions_angstrom": [[2.069, 3.721, 12.14], [10.316, 4.745, 9.556], [2.198, 0.494, 9.407], [2.556, 7.418, 8.651], [2.478, 3.168, 10.633], [10.612, 0.604, 15.131], [2.048, 0.667, 7.824], [3.734, 3.728, 5.89], [1.472, 9.605, 9.787], [0.396, 8.59, 7.606], [4.088, 7.032, 8.301], [5.14, 9.681, 6.771], [4.251, 5.845, 7.213], [9.329, 1.636, 17.6], [5.203, 0.192, 11.888], [7.96, 4.124, 12.34], [0.211, 7.345, 9.852], [0.658, 5.846, 11.887], [7.866, 5.01, 7.501], [4.957, 4.532, 6.575], [5.914, 10.472, 7.973], [8.202, 0.029, 9.26], [1.022, 4.642, 8.464], [4.654, 8.32, 7.511], [6.171, 1.633, 10.015], [6.322, 8.987, 10.134], [7.579, 8.41, 7.802], [7.849, 2.363, 8.241], [8.428, 2.58, 12.458], [9.134, 9.117, 5.729], [2.062, 5.611, 14.122], [1.551, 3.405, 7.552], [7.095, 4.309, 9.857], [1.189, 8.236, 8.954], [7.081, 8.859, 12.656], [10.197, 6.027, 10.599], [4.681, 8.101, 11.891], [7.139, 3.821, 8.321], [3.362, 5.933, 11.81], [9.204, 5.132, 5.358], [2.046, 5.349, 12.544], [6.347, 9.361, 5.696], [3.873, 10.435, 6.098], [2.291, 4.432, 9.599], [5.853, 9.202, 11.682], [7.524, 7.031, 5.615], [6.116, 5.908, 11.719], [1.649, 1.858, 10.127], [2.306, 0.413, 6.24], [3.779, 0.353, 9.722], [7.704, 5.474, 5.953], [7.001, 9.549, 8.796], [0.225, 5.644, 5.746], [2.143, 3.384, 6.01], [7.676, 8.526, 6.176], [5.615, 3.677, 7.792], [6.231, 4.824, 5.546], [2.024, 1.841, 5.507], [4.8, 6.604, 9.661], [8.558, 1.983, 10.95], [0.423, 7.21, 5.29], [0.58, 5.734, 7.34], [1.295, 9.807, 5.575], [1.266, 4.502, 5.181], [0.193, 8.676, 6.015], [4.716, 6.606, 11.281], [7.435, 5.13, 11.198], [7.745, 1.525, 9.648], [8.632, 6.193, 10.932], [6.532, 1.936, 14.787], [3.973, 2.57, 11.01], [4.788, 1.188, 10.664], [9.382, 6.877, 21.809], [6.794, 8.171, 19.57], [7.633, 9.63, 23.583], [5.885, 8.341, 23.203], [4.228, 0.164, 20.046], [2.387, 4.357, 21.619], [2.649, 1.038, 17.929], [4.137, 1.947, 23.642], [9.207, 6.76, 13.816], [3.808, 3.123, 19.594], [6.073, 4.372, 18.321], [9.389, 3.098, 23.207], [0.634, 0.513, 22.109], [5.891, 4.349, 21.622], [0.638, 1.947, 23.636], [5.719, 1.441, 18.208], [0.439, 3.375, 19.375], [7.778, 0.366, 20.025], [9.383, 8.342, 23.202], [9.668, 1.88, 19.507], [4.13, 9.631, 23.577], [7.634, 7.189, 23.63], [4.96, 1.514, 14.978], [3.438, 7.492, 15.781], [4.056, 5.799, 19.933], [6.078, 8.761, 15.289], [7.634, 5.758, 22.103], [9.4, 5.049, 19.417], [7.607, 9.688, 17.824], [3.997, 4.766, 15.886], [5.747, 2.945, 19.55], [2.137, 5.481, 17.565], [6.012, 10.029, 19.239], [4.132, 7.191, 23.629], [4.134, 4.386, 23.575], [2.398, 4.487, 19.406], [4.106, 0.69, 16.741], [0.63, 9.632, 23.574], [4.133, 5.76, 22.103], [7.404, 7.691, 14.196], [7.612, 5.689, 20.071], [7.639, 1.945, 23.644], [4.135, 0.513, 22.115], [0.636, 4.388, 23.57], [8.086, 3.237, 17.028], [5.888, 9.6, 21.624], [2.385, 6.879, 21.805], [5.889, 3.095, 23.21], [2.387, 1.627, 21.821], [8.073, 3.107, 19.365], [5.884, 6.873, 21.813], [4.766, 9.463, 17.56], [2.382, 9.603, 21.619], [9.387, 4.352, 21.62], [2.388, 3.099, 23.205], [5.888, 1.624, 21.828], [8.963, 10.364, 16.546], [9.473, 7.107, 18.89], [9.385, 1.628, 21.823], [7.636, 0.51, 22.116], [0.816, 5.788, 19.972], [8.997, 4.846, 17.538], [0.81, 6.932, 15.988], [2.384, 8.343, 23.198], [1.7, 2.904, 14.992], [5.885, 6.257, 19.184], [0.634, 5.762, 22.097], [7.639, 4.386, 23.578], [9.379, 9.602, 21.623], [8.778, 8.899, 19.345], [2.347, 10.252, 19.407], [0.635, 7.192, 23.625], [6.276, 6.102, 14.518], [6.564, 3.482, 15.48], [2.309, 8.484, 18.76], [2.225, 0.776, 13.064], [10.362, 7.683, 14.698], [10.584, 2.398, 14.692], [5.348, 4.678, 14.78], [0.956, 8.76, 13.841], [4.963, 8.061, 16.398], [2.881, 10.245, 15.538], [10.13, 9.481, 17.966], [7.481, 1.157, 15.826], [4.77, 3.803, 13.405], [0.882, 7.28, 18.069], [3.264, 2.446, 13.698], [0.553, 0.478, 20.044], [8.981, 8.697, 15.354], [9.339, 3.237, 15.515], [7.223, 1.87, 13.324], [2.602, 5.92, 15.832], [1.609, 10.304, 14.356], [9.91, 2.385, 13.058], [5.691, 6.85, 17.366]]}, "run_times": ["melt and quench of 2 cells with the learned potential PET-MAD, 64 runs (167 atoms): 2,345 to 8,513 s each on 4 vCPUs (AMD EPYC, Intel Xeon).", "r²SCAN relaxation, 126 runs (167 atoms): 116 to 744 s each on 16 vCPUs (AMD EPYC, Intel Xeon).", "HSE06 single point, 4 runs (167 atoms): 436 to 985 s each on 16 vCPUs (AMD EPYC, Intel Xeon).", "r²SCAN relaxation (167 atoms): 988 s on 16 vCPUs (Intel Xeon)."]}